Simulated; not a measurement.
{"formula": "CaFeSi2O6", "space_group": "C2/c", "property": "permittivity and refractive index", "units": {}, "notes": ["The starting structure is a measured one from the Crystallography Open Database, with 20 atoms in the primitive cell.", "The ground states with a U are in r²SCAN+U (U = 2.5 eV on Fe).", "Each ground state has the lowest of a few collinear magnetic orders, which needn't be the real crystal's.", "A method without structure_from relaxed the crystal itself. Its time sums all of its runs on this crystal, with any search of magnetic orders. A method with structure_from starts from that ground state, whose runs its time leaves out, and so does one with relaxed_again_from, which then relaxes the crystal by its own method. Runs on elements and free atoms, which many crystals share, are mostly left out too. Machines differ, so like runs' times can differ severalfold. K-points are counted before symmetry."], "calculated": {"GGAs": [{"method": "PBEsol", "program": "dft", "structure_from": "PBEsol", "calculation": "the dielectric response", "magnetic_order_of_its_ground_state": "ferromagnetic, undecided", "qualified_as": {"refractive index": "of the electrons alone, at long wavelengths", "birefringence": "of the electrons alone, at long wavelengths; in size"}, "caution": "Some of these results are doubtful; see the notes after them.", "values": {"static permittivity": 11.2, "electronic permittivity": 5.02, "refractive index": 2.24, "birefringence": 0.676}, "details": {"static permittivity": "a mean over directions, with 13.4 along a, 10.1 across it in the plane of a and b, and 10.2 normal to that of the calculated P-1 cell", "electronic permittivity": "a mean over directions, with 6.85 along a, 4.33 across it in the plane of a and b, and 3.88 normal to that of the calculated P-1 cell", "refractive index": "a mean over directions, with 2.62 along a, 2.08 across it in the plane of a and b, and 1.97 normal to that of the calculated P-1 cell"}, "vCPU_hours": 6.0, "longest_run": "PBEsol DFPT Γ-point phonons, permittivity and Born charges with their ground state (20 atoms, 175 k-points, 288-point k-mesh for the field's response in a reduced basis, spin-polarised): 22 min on 16 vCPUs (AMD EPYC)", "notes_on_the_results": {"notes": ["Its relaxed structure has space group P-1.", "In PBEsol, whose gaps are usually too narrow, the least direct gap is only 0.39 eV, so the index and the figures that follow from it may be too large."]}}, {"method": "revPBE", "program": "dft", "structure_from": "revPBE", "calculation": "the dielectric response", "magnetic_order_of_its_ground_state": "antiferromagnetic", "qualified_as": {"refractive index": "of the electrons alone, at long wavelengths", "birefringence": "of the electrons alone, at long wavelengths; in size"}, "caution": "Some of these results are doubtful; see the notes after them.", "values": {"static permittivity": 11.0, "electronic permittivity": 3.82, "refractive index": 1.95, "birefringence": 0.208}, "details": {"static permittivity": "a mean over directions, with 11.4 along a, 10.6 across it in the plane of a and b, and 10.9 normal to that of the calculated P-1 cell", "electronic permittivity": "a mean over directions, with 3.98 along a, 3.81 across it in the plane of a and b, and 3.66 normal to that of the calculated P-1 cell", "refractive index": "a mean over directions, with 1.99 along a, 1.95 across it in the plane of a and b, and 1.91 normal to that of the calculated P-1 cell"}, "vCPU_hours": 110, "longest_run": "revPBE DFPT Γ-point phonons, permittivity and Born charges with their ground state (40 atoms, 96 k-points, 192-point k-mesh for the field's response in a reduced basis, spin-polarised): 3.4 h on 32 vCPUs (AMD EPYC)", "notes_on_the_results": {"notes": ["Its relaxed structure has space group P-1.", "In revPBE, whose gaps are usually too narrow, the least direct gap is only 0.51 eV, so the index and the figures that follow from it may be too large."]}}], "GGAs with dispersion forces": [{"method": "PBE+D3", "program": "dft", "structure_from": "PBE+D3", "calculation": "the dielectric response", "magnetic_order_of_its_ground_state": "antiferromagnetic", "qualified_as": {"refractive index": "of the electrons alone, at long wavelengths", "birefringence": "of the electrons alone, at long wavelengths; in size"}, "caution": "Some of these results are doubtful; see the notes after them.", "values": {"static permittivity": 24.1, "electronic permittivity": 15.0, "refractive index": 3.87, "birefringence": 4.22}, "details": {"static permittivity": "a mean over directions, with 13.4 along a, 9.48 across it in the plane of a and b, and 49.4 normal to that of the calculated C2/c cell", "electronic permittivity": "a mean over directions, with 5.46 along a, 3.92 across it in the plane of a and b, and 35.6 normal to that of the calculated C2/c cell", "refractive index": "a mean over directions, with 2.34 along a, 1.98 across it in the plane of a and b, and 5.97 normal to that of the calculated C2/c cell"}, "vCPU_hours": 75, "longest_run": "PBE+D3 DFPT Γ-point phonons, permittivity and Born charges with their ground state (40 atoms, 84 k-points, spin-polarised): 2.4 h on 32 vCPUs (Intel Xeon)", "notes_on_the_results": {"notes": ["The k-mesh may be coarse for the vibrations. It wasn't refined further, since a small error in their forces would change the static permittivity by under 4%.", "In PBE+D3, whose gaps are usually too narrow, the least direct gap is only 0.32 eV, so the index and the figures that follow from it may be too large."]}}, {"method": "revPBE+D3", "program": "dft", "structure_from": "revPBE+D3", "calculation": "the dielectric response", "magnetic_order_of_its_ground_state": "antiferromagnetic", "qualified_as": {"refractive index": "of the electrons alone, at long wavelengths", "birefringence": "of the electrons alone, at long wavelengths; in size"}, "caution": "Some of these results are doubtful; see the notes after them.", "values": {"static permittivity": 35.8, "electronic permittivity": 21.3, "refractive index": 4.62, "birefringence": 5.62}, "details": {"static permittivity": "a mean over directions, with 15.6 along a, 9.36 across it in the plane of a and b, and 82.4 normal to that of the calculated C2/c cell", "electronic permittivity": "a mean over directions, with 6.4 along a, 3.88 across it in the plane of a and b, and 53.7 normal to that of the calculated C2/c cell", "refractive index": "a mean over directions, with 2.53 along a, 1.97 across it in the plane of a and b, and 7.33 normal to that of the calculated C2/c cell"}, "vCPU_hours": 106, "longest_run": "revPBE+D3 DFPT Γ-point phonons, permittivity and Born charges with their ground state (40 atoms, 84 k-points, spin-polarised): 3.3 h on 32 vCPUs (Intel Xeon)", "notes_on_the_results": {"notes": ["The k-mesh may be coarse for the vibrations. It wasn't refined further, since a small error in their forces would change the static permittivity by under 4%.", "In revPBE+D3, whose gaps are usually too narrow, the least direct gap is only 0.33 eV, so the index and the figures that follow from it may be too large."]}}], "functionals with a Hubbard U": [{"method": "PBEsol+U", "program": "dft", "relaxed_again_from": "r²SCAN+U", "calculation": "the dielectric response", "magnetic_order_of_its_ground_state": "antiferromagnetic", "qualified_as": {"static permittivity": "on the crystal relaxed again in that, with a U of 3.5 eV on Fe", "electronic permittivity": "on the crystal relaxed again in that, with a U of 3.5 eV on Fe", "refractive index": "of the electrons alone, at long wavelengths, on the crystal relaxed again in that, with a U of 3.5 eV on Fe", "birefringence": "of the electrons alone, at long wavelengths, on the crystal relaxed again in that, with a U of 3.5 eV on Fe; in size"}, "values": {"static permittivity": 9.85, "electronic permittivity": 3.36, "refractive index": 1.83, "birefringence": 0.0353}, "details": {"static permittivity": "a mean over directions, with 11.7 along a, 8.78 across it in the plane of a and b, and 9.05 normal to that of the calculated C2/c cell", "electronic permittivity": "a mean over directions, with 3.35 along a, 3.35 across it in the plane of a and b, and 3.4 normal to that of the calculated C2/c cell", "refractive index": "a mean over directions, with 1.83 along a, 1.83 across it in the plane of a and b, and 1.84 normal to that of the calculated C2/c cell"}, "vCPU_hours": 55, "longest_run": "PBEsol+U DFPT Γ-point phonons, permittivity and Born charges with their ground state (40 atoms, 45 k-points, 96-point k-mesh for the field's response in a reduced basis, spin-polarised): 3.3 h on 16 vCPUs (Intel Xeon)"}, {"method": "r²SCAN+U, with HSE06's ε∞", "program": "dft", "structure_from": "r²SCAN+U", "calculation": "the dielectric response", "magnetic_order_of_its_ground_state": "antiferromagnetic", "values": {"static permittivity": 9.08}, "details": {"static permittivity": "a mean over directions, with 11 along a, 7.9 across it in the plane of a and b, and 8.33 normal to that of the calculated C2/c cell"}, "vCPU_hours": 84, "longest_run": "r²SCAN+U finite-difference Γ-point phonons with their ground state (40 atoms, 24 k-points, spin-polarised): 1.8 h on 16 vCPUs (Intel Xeon)", "time_is_shared_with": ["HSE06"]}], "hybrid functionals": [{"method": "B3LYP", "program": "dft", "structure_from": "B3LYP", "calculation": "the dielectric response", "magnetic_order_of_its_ground_state": "antiferromagnetic, undecided", "qualified_as": {"refractive index": "of the electrons alone, at long wavelengths", "birefringence": "of the electrons alone, at long wavelengths; in size"}, "values": {"static permittivity": 9.16, "electronic permittivity": 2.98, "refractive index": 1.73, "birefringence": 0.0283}, "details": {"static permittivity": "a mean over directions, with 10.2 along a, 8.72 across it in the plane of a and b, and 8.51 normal to that of the calculated C2/c cell", "electronic permittivity": "a mean over directions, with 2.97 along a, 2.97 across it in the plane of a and b, and 3.01 normal to that of the calculated C2/c cell", "refractive index": "a mean over directions, with 1.72 along a, 1.72 across it in the plane of a and b, and 1.74 normal to that of the calculated C2/c cell"}, "vCPU_hours": 326, "longest_run": "B3LYP DFPT Γ-point phonons with their ground state (40 atoms, 12 k-points, spin-polarised): 8.4 h on 32 vCPUs (AMD EPYC)"}, {"method": "HSE06", "program": "dft", "structure_from": "r²SCAN+U", "calculation": "the dielectric response", "magnetic_order_of_its_ground_state": "antiferromagnetic", "qualified_as": {"electronic permittivity": "on the structure from r²SCAN+U", "refractive index": "on the structure from r²SCAN+U, of the electrons alone, at long wavelengths", "birefringence": "on the structure from r²SCAN+U, of the electrons alone, at long wavelengths; in size"}, "values": {"electronic permittivity": 3.0, "refractive index": 1.73, "birefringence": 0.0289}, "details": {"electronic permittivity": "a mean over directions, with 2.99 along a, 2.99 across it in the plane of a and b, and 3.04 normal to that of the calculated C2/c cell", "refractive index": "a mean over directions, with 1.73 along a, 1.73 across it in the plane of a and b, and 1.74 normal to that of the calculated C2/c cell"}, "vCPU_hours": 7.4, "longest_run": "HSE06 DFPT permittivity and Born charges with their ground state (40 atoms, 6 k-points, spin-polarised): 11 min on 32 vCPUs (Intel Xeon)", "time_is_shared_with": ["r²SCAN+U, with HSE06's ε∞"]}, {"method": "HSE06", "program": "dft", "structure_from": "HSE06", "calculation": "the dielectric response", "magnetic_order_of_its_ground_state": "ferromagnetic", "qualified_as": {"refractive index": "of the electrons alone, at long wavelengths", "birefringence": "of the electrons alone, at long wavelengths; in size"}, "values": {"static permittivity": 9.25, "electronic permittivity": 3.0, "refractive index": 1.73, "birefringence": 0.0287}, "details": {"static permittivity": "a mean over directions, with 11 along a, 8.26 across it in the plane of a and b, and 8.47 normal to that of the calculated C2/c cell", "electronic permittivity": "a mean over directions, with 2.98 along a, 2.98 across it in the plane of a and b, and 3.04 normal to that of the calculated C2/c cell", "refractive index": "a mean over directions, with 1.73 along a, 1.73 across it in the plane of a and b, and 1.74 normal to that of the calculated C2/c cell"}, "vCPU_hours": 31, "longest_run": "HSE06 DFPT Γ-point phonons with their ground state (20 atoms, 18 k-points, spin-polarised): 80 min on 16 vCPUs (AMD EPYC)"}, {"method": "HSE06+D3", "program": "dft", "structure_from": "HSE06+D3", "calculation": "the dielectric response", "magnetic_order_of_its_ground_state": "ferromagnetic", "qualified_as": {"refractive index": "of the electrons alone, at long wavelengths", "birefringence": "of the electrons alone, at long wavelengths; in size"}, "values": {"static permittivity": 9.11, "electronic permittivity": 3.03, "refractive index": 1.74, "birefringence": 0.0294}, "details": {"static permittivity": "a mean over directions, with 11.2 along a, 7.85 across it in the plane of a and b, and 8.29 normal to that of the calculated C2/c cell", "electronic permittivity": "a mean over directions, with 3.01 along a, 3.01 across it in the plane of a and b, and 3.07 normal to that of the calculated C2/c cell", "refractive index": "a mean over directions, with 1.74 along a, 1.74 across it in the plane of a and b, and 1.75 normal to that of the calculated C2/c cell"}, "vCPU_hours": 55, "longest_run": "HSE06+D3 DFPT Γ-point phonons with their ground state (20 atoms, 24 k-points, spin-polarised): 82 min on 32 vCPUs (Intel Xeon)"}, {"method": "HSEsol", "program": "dft", "structure_from": "HSEsol", "calculation": "the dielectric response", "magnetic_order_of_its_ground_state": "ferromagnetic", "qualified_as": {"refractive index": "of the electrons alone, at long wavelengths", "birefringence": "of the electrons alone, at long wavelengths; in size"}, "values": {"static permittivity": 9.25, "electronic permittivity": 3.06, "refractive index": 1.75, "birefringence": 0.0289}, "details": {"static permittivity": "a mean over directions, with 11.3 along a, 8.02 across it in the plane of a and b, and 8.4 normal to that of the calculated C2/c cell", "electronic permittivity": "a mean over directions, with 3.04 along a, 3.04 across it in the plane of a and b, and 3.11 normal to that of the calculated C2/c cell", "refractive index": "a mean over directions, with 1.74 along a, 1.74 across it in the plane of a and b, and 1.76 normal to that of the calculated C2/c cell"}, "vCPU_hours": 25, "longest_run": "HSEsol DFPT Γ-point phonons with their ground state (20 atoms, 18 k-points, spin-polarised): 66 min on 16 vCPUs (AMD EPYC)"}, {"method": "PBE0", "program": "dft", "structure_from": "PBE0", "calculation": "the dielectric response", "magnetic_order_of_its_ground_state": "ferromagnetic", "qualified_as": {"refractive index": "of the electrons alone, at long wavelengths", "birefringence": "of the electrons alone, at long wavelengths; in size"}, "values": {"static permittivity": 9.2, "electronic permittivity": 2.99, "refractive index": 1.73, "birefringence": 0.0284}, "details": {"static permittivity": "a mean over directions, with 10.9 along a, 8.23 across it in the plane of a and b, and 8.44 normal to that of the calculated C2/c cell", "electronic permittivity": "a mean over directions, with 2.98 along a, 2.97 across it in the plane of a and b, and 3.03 normal to that of the calculated C2/c cell", "refractive index": "a mean over directions, with 1.72 along a, 1.72 across it in the plane of a and b, and 1.74 normal to that of the calculated C2/c cell"}, "vCPU_hours": 39, "longest_run": "PBE0 DFPT Γ-point phonons with their ground state (20 atoms, 18 k-points, spin-polarised): 90 min on 16 vCPUs (Intel Xeon)"}]}, "without_a_value": [{"methods": ["the dielectric response, on r²SCANh"], "why": "It ran, and gave no value of this that we count. Its report says: A magnet's response isn't set up here in r²SCANh, and r²SCAN gave no gap of 0.3 eV or more."}, {"methods": ["the dielectric response, on r²SCAN0"], "why": "It ran, and gave no value of this that we count. Its report says: A magnet's response isn't set up here in r²SCAN0, and r²SCAN gave no gap of 0.3 eV or more."}, {"methods": ["the dielectric response, on LDA"], "why": "It ran, and gave no value of this that we count. Its report says: This tool's values are printed only as calculated, and are too unsure to count as results. In LDA the gap is only 0.09 eV, under our limit of 0.1 eV, below which the response to a field may not be converged."}, {"methods": ["the dielectric response, on RPBE", "the dielectric response, on PBE+U"], "why": "It gave no result. The electrons, or their response, did not reach self-consistency."}, {"methods": ["the dielectric response, on BLYP"], "why": "It ran, and gave no value of this that we count. Its report says: This tool's values are printed only as calculated, and are too unsure to count as results. In BLYP the least direct gap is only 0.21 eV, which is under the limit that we set for relying on the response to a field."}, {"methods": ["the dielectric response, on r²SCAN", "the dielectric response, on r²SCAN+rVV10", "the dielectric response, on r²SCAN+D3", "the dielectric response, on r²SCAN+D4"], "why": "It gave no result. The electrons settled in another state."}, {"methods": ["the dielectric response, on PBE"], "why": "It ran, and gave no value of this that we count. Its report says: This tool's values are printed only as calculated, and are too unsure to count as results. In PBE the least direct gap is only 0.28 eV, which is under the limit that we set for relying on the response to a field."}]}